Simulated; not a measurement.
{"formula": "ZnCo3(P2O7)2", "space_group": "P2_1/c", "property": "altermagnetism and spin splitting", "method": {"name": "r²SCAN+U (U = 2.3 eV on Co)", "program": "dft", "known_error": "Its classing of a given order agreed with a second analysis for all 137 antiferromagnets in our tests, and r²SCAN overstated the largest splitting by 40% in the one metal that we set against photoemission (Yang et al., arXiv:2405.12575)."}, "notes": ["The remaining notes are on the crystal's structure and ground state.", "In our tests on oxides, the gap in r²SCAN with a U missed measured ones by 0.5 eV on average, and was about as often too wide as too narrow.", "r²SCAN+U can choose the wrong magnetic order, or give one to a crystal that really has none."], "values": {"is_altermagnet": true, "largest_spin_moment_within_a_sphere_μB": 2.62, "wave_type": "d", "mean_splitting_in_the_top_1_eV_of_filled_states_eV": 0.013, "mean_splitting_in_the_bottom_1_eV_of_empty_states_eV": 0.007, "largest_splitting_in_those_filled_states_eV": 0.099, "is_clearly_below_other_sorts_of_order": true, "best_other_order_less_best_altermagnet_meV_per_magnetic_atom": 0.6}, "structure": {"cell": {"a": 7.283, "b": 7.283, "c": 9.687, "beta": 114.02}, "sites": [["Zn", "2a", 0, 0, 0], ["Co", "2b", 0.5, 0, 0], ["Co", "4e", 0.3159, 0.1269, 0.4771], ["P", "4e", 0.0865, 0.0995, 0.6954], ["P", "4e", 0.3618, 0.7011, 0.184], ["O", "4e", 0.1229, 0.2483, 0.5988], ["O", "4e", 0.1272, 0.5599, 0.8316], ["O", "4e", 0.1596, 0.5906, 0.1515], ["O", "4e", 0.2176, 0.1265, 0.8657], ["O", "4e", 0.2955, 0.618, 0.5988], ["O", "4e", 0.4768, 0.5848, 0.116], ["O", "4e", 0.4681, 0.7122, 0.3555]], "relaxed_in": "r²SCAN+U (U = 2.3 eV on Co)", "starting_structure": "a calculated one from the Materials Project"}, "ground_state": {"method": "r²SCAN+U", "program": "dft", "energy_above_hull_meV_per_atom": 51, "magnetic_order": "antiferromagnetic"}, "notes_on_the_results": {"notes": ["In the calculated order, spins are parallel out to 4.74 Å, and opposed in all of the Co1–Co2 pairs at 4.77 Å and in none of the Co2–Co2 pairs at 5.14 Å. An element's sites are numbered as they come in the structure. The real crystal's pattern can be another.", "It is an altermagnet, of d-wave type. No translation or inversion takes one spin's atoms to the other's, but a twofold screw rotation does. So the two spins' bands are split, with a sign that changes across two surfaces through Γ. Of the orders that were searched, the best that isn't an altermagnet lies 0.6 meV per Co higher. That compares the best order of each sort on the structure and k-points of the search's rougher runs, and so leaves out what each gains by relaxing. An order that alternates from cell to cell is no altermagnet. For each of the 7 distinct ways to double the cell, the one that is most like this order was also run, with no atom moved from this order's own relaxed structure. The lowest of those, which alternates across the (1 0 −1) planes, lies 0.7 meV per Co higher. The energy that is given for the best other order counts the lowest of the doubled cells too.", "The splittings leave out spin–orbit coupling, and are between each band and the same band of the other spin at its k-point. A mean splitting is over a mesh of 251 k-points that is skewed to keep off the planes where symmetry allows no splitting. The largest splitting found in the top 1 eV of the filled states is 0.099 eV, between −1.00 and −0.90 eV from the valence top, at a point near k = (0.22, 0.16, −0.12). Bands are paired in order of energy, which understates a splitting where they cross. Here k is in the reciprocal axes of the conventional cell."]}, "run_times": {"this_property": ["r²SCAN+U single point with band energies (44 atoms, 90 k-points, bands at 125 k-points, spin-polarised): 79 s on 16 vCPUs (AMD EPYC).", "r²SCAN+U single point, 8 runs (spin-polarised): from 28 s (44 atoms, 48 k-points) to 2.7 min (88 atoms, 24 k-points) on 16 vCPUs (AMD EPYC), summing to 11 min.", "Together these used 3.2 vCPU-hours."]}}